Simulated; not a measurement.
{"property": "how strain changes a hop's barrier", "host": "rock-salt TiN", "formula": "TiN", "defect": "an interstitial He", "symbol": "He_i", "method": "Plane-wave PAW DFT, in a supercell of 128 sites with 4×4×4 k-points, Methfessel–Paxton smearing of 0.2 eV and the defect's own symmetry, at 0 K and without vibrations, dispersion or spin–orbit coupling. The starts are the lowest form and the highest saddle of the lowest path for long-range travel that a search with elastic bands had found in r²SCAN, without strain and with an older build. PBEsol relaxed the atoms to 0.005 eV/Å without strain, and to 0.01 at each strain of the series. The saddle, to twice those forces, came from a minimum-mode search on 2×2×2 k-points that tested its curvature and order once but not its ends, and was mostly followed by relaxations across that mode and our own Newton steps along it. r²SCAN and RPBE each moved the atoms again, without strain. Each method has its own lattice and elastic constants, and its cutoff's middle is 510 eV in PBEsol, 570 eV in r²SCAN and 510 eV in RPBE. Each relaxed cell was searched for lower electronic states of that symmetry. A strained one starts from the unstrained structure and magnetic order, so another form may come lower under strain. Dipoles come from the stress less the perfect supercell's, averaged over the defect's own symmetry.", "known_error": "This kind missed its check against measurements. The main methods missed five measured migration volumes, all small and four of them in metals, by 93% of their mean size on average, and one in its sign. PBEsol came within 15% on average of ten activation volumes of diffusion in Cu, Ag, Au and Al, but those are mostly the vacancy's formation. Five interstitials' anisotropies at rest in bcc metals came within 4% on average, though four were measured only as one range. No compound or saddle's anisotropy was checked. The k-mesh suits the barrier and the migration volume, in which its error mostly cancels, but is coarse for each state's own relaxation volume and dipole. ", "definitions": "Strain and stress are positive in tension. The conventional cell's a lies along x and its b in the plane of x and y, and tensors are listed as xx, yy, zz, yz, xz and xy. The elastic dipole is minus the formation energy's slope in the strain, with the atoms' chemical potentials fixed. The relaxation volume is that energy's slope in the pressure, where 1 Å³ is 6.24 meV/GPa. It's the crystal's change of volume at a fixed number of sites. An atom's listed neighbours are only its nearest, and may leave out bonds that are over about a tenth longer. The barrier is the saddle's energy over the lowest form's, which needn't lie beside it, and leaves out the defect's formation. The migration dipole is the saddle's less the mean over the lowest form's orientations, and a positive migration volume means that pressure raises the barrier. Under biaxial strain the crystal is a film on the named plane with a free face, and under uniaxial stress a bar along the named direction with free sides, both by linear elasticity. Slopes are for the printed orientation under each equivalent plane or direction. The series takes at each sign the one that lowers the energy most, as if the defect could turn, and does so for the form and the saddle separately, so it gives the easiest copy of this hop, which needn't be enough for long-range travel. The barrier's slopes hold only while a strain splits the lowest form's orientations by less than kT.", "notes": [], "host_crystal": {"space_group": "Fm-3m", "a_b_c_Å": {"PBEsol": [4.204, 4.204, 4.204], "r²SCAN": [4.232, 4.232, 4.232], "RPBE": [4.274, 4.274, 4.274]}, "volume_per_atom_Å3": {"PBEsol": 9.29, "r²SCAN": 9.47, "RPBE": 9.76}, "bulk_modulus_GPa": {"PBEsol": 301, "r²SCAN": 296, "RPBE": 262}, "elastic_constants_in_PBEsol_GPa": {"C11": 644, "C12": 129, "C44": 173}}, "lowest_form": {"structure_in_PBEsol": {"point_group_within_0.04_Å": "-43m", "in_words": "One He lies between the sites, with 4 N at 1.92 Å and 4 Ti at 1.94 Å.", "nearest_atoms_Å": ["He 0.00 0.00 0.00", "N -1.11 -1.11 -1.11", "N -1.11 1.11 1.11", "N 1.11 1.11 -1.11", "N 1.11 -1.11 1.11", "Ti -1.12 1.12 -1.12", "Ti -1.12 -1.12 1.12", "Ti 1.12 -1.12 -1.12", "Ti 1.12 1.12 1.12"]}, "Bader_charges_and_volumes_in_PBEsol": "He -0.13 e and 3.0 Å³; the perfect host's N -1.73 e and 10.8 Å³; the perfect host's Ti +1.73 e and 7.8 Å³", "elastic_dipole_eV": {"PBEsol": [10.6, 10.6, 10.6, 0.0, 0.0, 0.0], "r²SCAN": [10.8, 10.8, 10.8, 0.0, 0.0, 0.0], "RPBE": [10.9, 10.9, 10.9, 0.0, 0.0, 0.0]}, "relaxation_volume_Å3": {"PBEsol": 5.6, "r²SCAN": 5.8, "RPBE": 6.7}}, "saddle": {"structure_in_PBEsol": {"point_group_within_0.04_Å": "mmm", "in_words": "One He lies between the sites, with 2 Ti at 1.73 Å and 2 N at 1.77 Å.", "nearest_atoms_Å": ["He 0.00 0.00 0.00", "Ti 0.00 1.22 -1.22", "Ti 0.00 -1.22 1.22", "N 0.00 -1.25 -1.25", "N 0.00 1.25 1.25"]}, "Bader_charges_and_volumes_in_PBEsol": "He -0.10 e and 3.2 Å³", "elastic_dipole_eV": {"PBEsol": [2.2, 20.5, 20.5, 3.6, 0.0, 0.0], "r²SCAN": [2.5, 21.0, 21.0, 4.1, 0.0, 0.0], "RPBE": [2.8, 20.7, 20.7, 3.6, 0.0, 0.0]}, "relaxation_volume_Å3": {"PBEsol": 7.7, "r²SCAN": 8.0, "RPBE": 9.0}}, "hop": {"largest_moves_between_its_ends": "He by (-2.1, 0.0, 0.0) Å", "barrier_eV": {"PBEsol": 0.8, "r²SCAN": 0.78, "RPBE": 0.67}, "migration_dipole_eV": {"PBEsol": [-8.4, 10.0, 10.0, 3.6, 0.0, 0.0], "r²SCAN": [-8.3, 10.2, 10.2, 4.1, 0.0, 0.0], "RPBE": [-8.2, 9.8, 9.8, 3.6, 0.0, 0.0]}, "migration_volume_Å3": {"PBEsol": 2.1, "r²SCAN": 2.2, "RPBE": 2.3}, "slopes_of_the_barrier": {"meV_per_%_of_biaxial_strain": {"(0 0 1), (0 1 0)": {"PBEsol": 24, "r²SCAN": 25, "RPBE": 28}, "(1 0 0)": {"PBEsol": -233, "r²SCAN": -240, "RPBE": -234}}, "meV_per_%_of_strain_under_uniaxial_stress": {"[1 0 0]": {"PBEsol": 117, "r²SCAN": 119, "RPBE": 118}, "[0 1 0], [0 0 1]": {"PBEsol": -97, "r²SCAN": -99, "RPBE": -95}}}, "classical_rates_with_an_assumed_prefactor_of_1e13_per_s": {"at_400_°C": {"log10_of_hops_per_s": {"PBEsol": 7.0, "r²SCAN": 7.2, "RPBE": 8.0}, "factor_at_1_GPa_of_pressure": {"PBEsol": 0.8, "r²SCAN": 0.79, "RPBE": 0.78}, "range_of_the_methods_in_decades": 0.9}}}, "agreement_of_the_methods": "Each of the defect's volumes and slopes has 3 methods. Of the 7 that aren't close to zero, they agree on every sign, and their range is a median 12% of the largest size.", "series_in_PBEsol": {"hydrostatic_pressure": {"volume_change_%": [-1.5, 0.0, 1.5], "pressure_GPa": [4.67, 0.0, -4.36], "lowest_form": {"mean_distance_from_He_to_its_4_nearest_N_Å": [1.908, 1.92, 1.932]}, "saddle": {"mean_distance_from_He_to_its_2_nearest_Ti_Å": [1.714, 1.731, 1.747]}, "barrier_eV": [0.856, 0.798, 0.74]}, "biaxial_strain_on_(0 0 1)_unless_another_is_named": {"strain_%": [-2.0, -1.0, 0.0, 1.0, 2.0], "stress_GPa": [-16.43, -7.69, 0.0, 6.76, 12.67], "volume_change_per_unit_strain": 1.6, "lowest_form": {"mean_distance_from_He_to_its_4_nearest_N_Å": [1.898, 1.908, 1.92, 1.934, 1.95]}, "saddle": {"plane": ["(0 0 1)", "(0 0 1)", null, "(1 0 0)", "(1 0 0)"], "mean_distance_from_He_to_its_2_nearest_Ti_Å": [1.724, 1.724, 1.731, 1.762, 1.795]}, "barrier_eV": [0.636, 0.741, 0.798, 0.582, 0.397]}, "uniaxial_stress_along_[1 0 0]_unless_another_is_named": {"strain_%": [-1.0, 0.0, 1.0], "stress_GPa": [-6.35, 0.0, 5.67], "volume_change_per_unit_strain": 0.67, "lowest_form": {"mean_distance_from_He_to_its_4_nearest_N_Å": [1.915, 1.92, 1.926]}, "saddle": {"direction": ["[1 0 0]", null, "[0 1 0]"], "mean_distance_from_He_to_its_2_nearest_Ti_Å": [1.735, 1.731, 1.746]}, "barrier_eV": [0.688, 0.798, 0.679]}}, "run_times": ["PBEsol relaxation and search for lower states of the perfect supercell, in the DFT code (128 atoms): 54 s on 32 vCPUs (AMD EPYC).", "PBEsol relaxation and search for lower states, in the DFT code (129 atoms): 200 s on 32 vCPUs (Intel Xeon).", "PBEsol relaxations and searches for lower states under strain of the perfect supercell, in the DFT code, 5 runs (128 atoms): 111 to 544 s each on 32 vCPUs (AMD EPYC, Intel Xeon).", "PBEsol relaxations and searches for lower states under strain, in the DFT code, 3 runs (129 atoms): 562 to 801 s each on 32 vCPUs (Intel Xeon).", "PBEsol saddle search, in the DFT code (129 atoms): 369 s on 32 vCPUs (Intel Xeon).", "PBEsol saddle search and search for lower states, in the DFT code (129 atoms): 294 s on 32 vCPUs (Intel Xeon).", "PBEsol saddle searches and searches for lower states under strain, in the DFT code, 3 runs (129 atoms): 978 to 2,675 s each on 32 vCPUs (Intel Xeon).", "r²SCAN relaxation and search for lower states of the perfect supercell, in the DFT code (128 atoms): 100 s on 32 vCPUs (AMD EPYC).", "r²SCAN relaxation and search for lower states, in the DFT code (129 atoms): 270 s on 32 vCPUs (AMD EPYC).", "r²SCAN saddle search and search for lower states, in the DFT code (129 atoms): 451 s on 32 vCPUs (AMD EPYC).", "RPBE relaxation and search for lower states of the perfect supercell, in the DFT code (128 atoms): 62 s on 32 vCPUs (AMD EPYC).", "RPBE relaxation and search for lower states, in the DFT code (129 atoms): 418 s on 32 vCPUs (Intel Xeon).", "RPBE saddle search and search for lower states, in the DFT code (129 atoms): 333 s on 32 vCPUs (Intel Xeon)."]}